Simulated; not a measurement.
{"film": "amorphous In₂O₃", "defect": "an oxygen vacancy", "method": "Plane-wave PAW DFT in VASP 6.6.1, with the potentials In_d, Ga_d_GW, Zn, O and H, at 450 eV, in a periodic amorphous cell of about 72 metal atoms, made self-consistent at the one k-point (¼, ¼, ¼). Each run begins with a rough one in PBEsol, which in a charged cell gives a BRMIX warning, as it starts from neutral atoms. Every run is a single point at a structure that r²SCAN relaxed in our DFT code, in a cell that a learned potential had quenched. A defect's structure is a minimum from a search about one site. It needn't be the lowest there, nor its charge the stable one. The cell has one defect for about 100 O, and a uniform background cancels any charge. Its O are matched to the perfect film's by the least movement, which also names any vacant site, and a distance from the defect is from the nearest of that site and its H. r²SCAN and LAK are meta-GGAs, and HSE06 is a screened hybrid. A shift is a core electron's binding energy, as XPS sees it, less its element's mean in the perfect cell. An initial-state shift has no hole, and is that of the depth of r²SCAN's 1s level, for the metals too. A shift with the hole comes from the cost in total energy of taking an electron from one atom's O 1s, In 3d, Ga 2p or Zn 2p shell and out of the cell, while the valence electrons relax, without spin, and the atoms and the other core electrons are held. That cost less the 1s level's depth is set against its mean over eight O, or two atoms of that metal, drawn at random from the perfect cell, and the difference is added to the initial-state shift. A defect's cell is aligned with the perfect one on the levels of the half of the atoms that lie furthest from the defect. The atoms described are any hydroxyl's O, the nearest metal to any H on metal and, where electrons are trapped, the nearby metal or pair of metals whose spheres gain most s electrons in r²SCAN. Beside an H, those must also match the metals that hold the electrons in our DFT code. If that leaves no O or no metal, the most changed one is added, which is that within 4 Å whose 1s level the defect moves most, up or down. In, Ga and Zn count as bonded to O within 2.65, 2.35 and 2.5 Å, and to H within 2.45, 2.2 and 2.25, and H to O within 1.3.", "film's_making": "The film is modelled by 7 cubic, periodic and stoichiometric cells of 180 atoms, with no surface and no hydrogen of their own. A learned potential cooled each from a melt, at 30 K/ps from 1,900 to 700 K, at no pressure. Most compositions were cooled more slowly, but those like this one then tend to crystallise. 5 more of this film's cells were dropped for beginning to crystallise. r²SCAN relaxed the cells to zero pressure, though a cube keeps a shear stress of about 1 GPa, and aged them: it put a vacancy (neutral, and +2) or a proton at each O, or a hydride beside each metal atom, relaxed, undid that and relaxed again, and kept any form that was over 0.04 eV lower with no O–O or metal–metal bond. A wider search can still find lower ones. A sputtered or ALD film isn't made so, and its structure may differ.", "known_errors": "An initial-state shift can have the wrong sign beside a defect: in our first 450 or so defects, r²SCAN's hole added 0.4 to 1.0 eV at a hydroxyl, and took 0.3 to 1.0 eV from a metal with trapped electrons, 0.2 ± 0.1 from a hydride's metal and 0.1 ± 0.2 from an O beside a vacancy. Beside a charged defect that was alone, with no free carriers, the shifts would be roughly 0.2 eV higher for each positive charge and lower for each negative one, which can be 100% of them, and that isn't added. The few drawn atoms leave the zero of the shifts with a hole unsure by about 0.04 eV, or 8% of a shift of 0.5 eV. In five defects' cells, a cutoff of 600 eV or four k-points moved r²SCAN's shifts by at most 0.01 eV, or 2% of their mean size. Between gases, such shifts were within about 5% of those of PySCF with all electrons, though each metal had only two or three gases. No larger cell was tried, and no second code has repeated a film.", "lab_check": "Against hydroxyls' measured O 1s shifts in eight crystalline hydroxides and oxyhydroxides, r²SCAN's were 14% (0.16 eV) off on average, mostly too small, which passes our bar of 25%. LAK's and HSE06's were 12% off. In amorphous InGaZnO₄, ZnGa₂O₄ and ZnAl₂O₄, seven separations of O 1s from a metal's line, less the same in that metal's own oxide, were 92% (0.23 eV) off in r²SCAN, which misses that bar, though the sources themselves scatter by 0.1 to 0.3 eV. The shifts of metal–metal bonds in GaSe and InSe had the right sign and were 33% too small, but are too few for a test. No shift at a vacancy or a hydride was checked.", "series": "XPS shifts: oxygen vacancies in amorphous In₂O₃", "cell": {"name": "cell 7, site 91", "atoms_with_no_defect": "In72 O108", "side_Å": 13.59, "film's_density_g/cm³": 6.77}, "charge": "+2", "metals_about_the_vacant_site_in_the_perfect_film": "In4", "atoms_within_4_Å_of_the_defect_or_described_below,_by_their_numbers_in_this_cell,_xyz_in_Å": "the vacant site: 0.00 0.00 0.00; In 9: 0.65 1.25 -1.60; In 37: 0.94 -0.37 1.88; O 103: -0.06 -0.71 -2.18; O 111: -1.03 0.54 2.09; O 154: 0.68 -2.20 0.92; In 6: -0.53 -2.40 -0.73; O 162: -2.39 -1.30 -0.71; In 10: -2.82 0.04 1.08; O 101: 0.73 2.93 -0.42; O 89: -1.44 1.77 -2.06; O 104: 1.35 1.68 2.46; O 77: 2.80 0.94 -1.78; In 49: -2.16 -0.14 -2.70; O 177: 3.04 -0.91 1.77; O 82: -2.54 -1.70 2.18; O 107: 2.55 -2.59 -1.31; In 52: 2.14 3.16 1.04", "atoms": [{"line": "O 1s of atom 107", "is": "the most changed O within 4 Å", "neighbours_(and_how_many_O_each_metal_has)": "In at 2.06 Å (5 O), In at 2.12 Å (6 O), In at 2.15 Å (6 O)", "from_the_defect_Å": 3.86, "in_the_perfect_film": "In at 2.10 Å (5 O), In at 2.26 Å (6 O), In at 2.27 Å (6 O), In at 2.35 Å (6 O)", "moved_from_there_Å": 0.46, "initial-state_shift_in_r²SCAN_eV": -0.32, "of_which_the_change_from_the_perfect_film_eV": -0.45, "shift_with_the_hole_eV": {"r²SCAN": -0.32, "LAK": -0.31, "HSE06": -0.33}}, {"line": "In 3d of atom 9", "is": "the most changed metal within 4 Å", "neighbours": "O at 2.05, 2.12, 2.16, 2.18 and 2.20 Å; nearest metal In at 3.17 Å", "from_the_defect_Å": 2.13, "in_the_perfect_film": "O at 2.09, 2.12, 2.16, 2.19, 2.19 and 2.46 Å; nearest metal In at 3.21 Å", "moved_from_there_Å": 0.04, "initial-state_shift_in_r²SCAN_eV": 0.22, "of_which_the_change_from_the_perfect_film_eV": 0.43, "shift_with_the_hole_eV": {"r²SCAN": 0.12, "LAK": 0.13, "HSE06": 0.13}}], "other_atoms_within_4_Å": {"columns": "the atom (and its neighbours), its distance from the defect in Å, its initial-state shift in r²SCAN, and the change in that from the perfect film, in eV", "rows": ["In 37 (5 O, was 6 O) 2.14 0.45 0.16", "O 103 (In4) 2.30 0.48 0.44", "O 111 (In3, was In4) 2.39 0.20 0.12", "O 154 (In4) 2.48 0.45 0.30", "In 6 (5 O, was 6 O) 2.57 0.50 0.25", "O 162 (In4) 2.81 0.50 0.22", "In 10 (5 O) 3.02 0.43 0.12", "O 101 (In3) 3.05 0.04 0.29", "O 89 (In4) 3.07 -0.14 0.04", "O 104 (In4) 3.27 0.46 0.23", "O 77 (In3) 3.45 0.03 0.21", "In 49 (6 O) 3.46 0.04 0.19", "O 177 (In4) 3.64 -0.08 0.07", "O 82 (In3) 3.75 0.14 0.24", "In 52 (5 O) 3.96 -0.07 0.02"]}, "initial-state_shifts_in_r²SCAN_of_the_cell's_107_O": {"mean_change_from_the_perfect_film_of_the_11_within_4_Å_eV": 0.15, "greatest_eV": {"here": 0.7, "at_the_same_sites_in_the_perfect_film": 0.82}, "number_over_+0.8_eV": {"here": 0, "at_the_same_sites_in_the_perfect_film": 1}}, "rough_addition_to_the_shifts_beside_the_defect_if_it_were_alone,_with_no_background_or_free_carriers,_as_a_point_charge_in_the_film's_calculated_static_permittivity_eV": 0.31, "mean_seconds_for_one_hole_on_16_vCPUs,_with_the_last_two_starting_from_r²SCAN's_orbitals": {"the start in PBEsol": 268, "r²SCAN": 420, "LAK": 618, "HSE06": 2232}, "run_times": ["r²SCAN ground state, with core levels and field gradients, in VASP, 2 runs (179 to 180 atoms): 506 to 587 s each on 16 vCPUs (AMD EPYC, Intel Xeon).", "single points with a core hole in r²SCAN, then LAK, then HSE06, in VASP, 2 runs (179 atoms): 3,517 to 3,561 s each on 16 vCPUs (AMD EPYC, Intel Xeon).", "LAK ground state, with core levels and field gradients, in VASP (179 atoms): 623 s on 16 vCPUs (AMD EPYC).", "HSE06 ground state, with core levels and field gradients, in VASP (179 atoms): 2,777 s on 16 vCPUs (Intel Xeon)."]}